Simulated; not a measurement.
{"formula": "C4H12I5N", "space_group": "C2/c", "property": "effective masses", "method": {"name": "r²SCAN+rVV10 without spin–orbit coupling or phonons, as the bare bands' conductivity masses, averaged over each edge's carriers at 300 K", "program": "The DFT code and BoltzTraP2 26.3.1", "known_error": "We have no test on crystals of molecules, whose masses depend strongly on the functional, and whose real carriers often hop as small polarons."}, "notes": ["A carrier's mass is the harmonic mean over directions.", "The distance to the next band is the least at one k-point, among the states within 0.1 eV of the edge.", "Spin–orbit coupling on its heavy atoms can change the masses markedly.", "Values are capped at 50 mₑ. A heavier mass is only rough, and the interpolation's noise can make it far too light.", "Coordinates of k are in the reciprocal axes of the conventional cell.", "The remaining notes are on the crystal's structure and ground state.", "With spin–orbit coupling a gap in r²SCAN+rVV10 is usually too narrow, so it needn't be nearer the real one than the gap without."], "caution": "The crystal's structure or ground state is in some doubt; see the notes after the results.", "values": {"electron_mass_mₑ": 0.36, "electron_masses_by_direction_mₑ": {"along b": 0.24, "along a": 0.24, "normal to the ab plane": "over 50"}, "electron_density_of_states_mass_mₑ": 1.8, "effective_density_of_conduction_states_at_300_K_per_cm3": 6e+19, "conduction_bottom_at": "zone-boundary point k = (0, 1, 0)", "distance_to_the_next_conduction_band_eV": 0.0, "hole_mass_mₑ": 2.5, "hole_masses_by_direction_mₑ": {"along b": 1.7, "at 8° from a": 1.9, "at 8° from the normal to the ab plane": 12}, "hole_density_of_states_mass_mₑ": 4.8, "effective_density_of_valence_states_at_300_K_per_cm3": 2.6e+20, "valence_top_at": "near k = (0, 0.82, 0)", "distance_to_the_next_valence_band_eV": 0.0}, "structure": {"cell": {"a": 13.267, "b": 13.343, "c": 8.574, "beta": 106.82}, "sites": [["C", "8f", 0, 0.1106, 0.1082], ["C", "8f", 0.0959, 0.2402, 0.2919], ["H", "8f", 0.07, 0.0636, 0.42], ["H", "8f", -0.0009, 0.1585, 0.0052], ["H", "8f", 0.0942, 0.2858, 0.186], ["H", "8f", 0.071, 0.0648, 0.1419], ["H", "8f", 0.0948, 0.2878, 0.3946], ["H", "8f", 0.1652, 0.1921, 0.3225], ["N", "4e", 0, 0.1754, 0.25], ["I", "4e", 0, 0.6765, 0.25], ["I", "8f", 0.1606, 0.4775, 0.692], ["I", "8f", 0.191, 0.1259, 0.8297]], "relaxed_in": "r²SCAN+rVV10", "starting_structure": "a measured one from the Crystallography Open Database"}, "ground_state": {"method": "r²SCAN+rVV10", "program": "dft", "energy_above_hull_meV_per_atom": 72, "magnetic_order": "none"}, "notes_on_the_results": {"notes": ["Electrons, whose edge lies at the zone-boundary point k = (0, 1, 0): 0.24 mₑ along b, 0.24 along a and over 51 normal to the ab plane, with a harmonic mean of 0.36. Their density-of-states mass, with all bands and valleys, is 1.79 mₑ. At the edge's own wavevector, the next band lies 0.01 eV higher. Among the states within 0.1 eV of the edge, that vertical distance falls to zero.", "The remaining notes are on the crystal's structure and ground state.", "The crystal's relaxation moved far from the starting structure.", "In our tests on crystals of molecules, so narrow a gap in r²SCAN+rVV10 was typically 25 to 40% narrower than HSE06's, which may itself be too narrow."]}, "run_times": {"this_property": ["r²SCAN+rVV10 single point with band energies, 7 runs (44 atoms, 12 k-points): from 12 s (bands at 1 k-point) to 2.6 min (bands at 320 k-points) on 16 vCPUs (Intel Xeon), summing to 7.0 min.", "BoltzTraP2, band interpolation and Boltzmann transport (44 atoms, 11 bands, 700 irreducible k-points): 12 s on 4 vCPUs (AMD EPYC).", "Together these used 1.9 vCPU-hours."]}}